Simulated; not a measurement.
{"formula": "HgS", "space_group": "P6_3/m", "property": "relaxed structure and formation energy", "method": {"name": "r²SCAN+rVV10", "program": "our DFT code", "known_error": "On crystals of molecules or chains in our tests, it missed measured formation enthalpies by 0.07 eV per atom and volumes by 3% on average. Its competing phases and elements may have used any of our builds. Put on one zero, their energies agreed within 0.13 meV per atom in nine of ten, but about one magnetic run in fifty ended in another state."}, "notes": ["A learned potential took the relaxation's first steps, and DFT finished it. No distortion of lower symmetry was looked for, except any that an order of spins or orbitals brings, so the crystal may be unstable against one.", "The hull is built from a list of measured and predicted phases of these elements, in the same method. Most of those were relaxed by a learned potential and then loosely by DFT, which in a few left the potential's cell as it was."], "caution": "Some of these results are doubtful; see the notes after them.", "values": {"formation_energy_eV_per_atom": -0.103, "energy_above_hull_meV_per_atom": 139, "cohesive_energy_eV_per_atom": 2.01, "band_gap_eV": 0.05, "gap_is_direct": true, "least_direct_gap_eV": 0.05, "density_g_per_cm3": 6.29, "volume_Å3_per_atom": 30.69, "magnetic_order": "none", "formation_energy_with_spin_orbit_eV_per_atom": -0.114, "band_gap_with_spin_orbit_eV": 0.0, "states_at_fermi_level_with_spin_orbit_per_eV_per_atom": 0.003, "dimensions_of_bonding": 1, "is_polar": false, "nearest_neighbours_Å": {"Hg–S": 2.43}, "neighbours": {"Hg": "4 S (1 at 2.43, 2 at 2.52 and 1 at 2.96 Å) [HgS₄, with angles of 85, 104, 108 and 126°]", "S": "4 Hg (1 at 2.43, 2 at 2.52 and 1 at 2.96 Å)"}, "lowest_mixture_of_other_formulas": [{"formula": "Hg3S2", "space_group": "Fdd2", "share_of_atoms": 0.833, "formation_energy_eV_per_atom": -0.1, "structure_is_from": "Alexandria"}, {"formula": "S", "share_of_atoms": 0.167}], "energy_above_that_mixture_meV_per_atom": -20}, "measured": ["Measured on HgS (cinnabar (alpha), P3121): band gap 2.1 eV (direct).", "Measured on HgS (P3221): band gap 2.0 eV.", "Measured on HgS (trigonal): band gap 2.0 eV (approximate value).", "Measured on HgS (P3121): band gap 2.1 eV (red form).", "Measured on HgS (α (cinnabar, hexagonal), P3121): band gap 2.0 eV.", "Measured on HgS (phase not stated): cohesive energy 2.064 eV per atom (enthalpy of atomisation at 298.15 K).", "Measured on HgS (phase not stated): cohesive energy 398.3 kJ/mol (298 K).", "Measured on HgS (phase not stated): cohesive energy 391 kJ/mol (heats of formation).", "Measured on HgS (α (red), P3121): density 8.17 g/cm³.", "Measured on HgS (cinnabar, P3121): density 8.1 g/cm³.", "Measured on HgS (phase not stated): formation enthalpy -58.16 kJ/mol (298 K).", "Measured on HgS (α (cinnabar), P3121): formation enthalpy -58.2 kJ/mol (298 K).", "Measured on HgS (phase not stated): formation enthalpy -58.2 kJ/mol (298 K).", "Measured on HgS (F-43m): volume 25.05 Å³/atom (diffraction)."], "structure": {"cell": {"a": 10.221, "c": 4.07}, "sites": [["Hg", "6h", 0.0651, 0.3706, 0.25], ["S", "6h", 0.0975, 0.6749, 0.25]], "relaxed_in": "r²SCAN+rVV10", "before_relaxation": {"source": "a calculated one from the Alexandria database", "space_group": "P6_3/m", "cell": {"a": 10.362, "c": 4.175}, "sites": [["Hg", "6h", 0.0671, 0.3709, 0.25], ["S", "6h", 0.0917, 0.6736, 0.25]]}}, "notes_on_the_results": {"notes": ["The values with spin–orbit coupling rest on a further run, with no atom moved. All the others leave it out. In our tests on six compounds, our DFT code and VASP differed by 0.01 eV per atom on average in the coupling's effect on the formation energy. The states at the Fermi level that it has with the coupling are averaged over about 0.1 eV, and the mesh of k-points doesn't resolve so few.", "With a gap as narrow as this crystal's, r²SCAN+rVV10 can put the wrong valley lowest, as it does in Ge.", "Through its 4 S, Hg shares edges with 2 Hg, and corners with 8 Hg (Hg–S–Hg 108 to 136°).", "The strongest bonds, judged by their lengths, form chains, and the shortest contact between those is Hg–S at 2.96 Å.", "The formation energy is relative to solid Hg and orthorhombic S₈.", "The crystal lies 139 meV per atom above another structure of this formula, a measured one (COD 9012082) in space group P3_221. That structure has a formation energy of −0.242 eV per atom and 23.9 Å³ per atom, and is listed with 6 atoms in its primitive cell. On its own mesh of k-points, that structure's gap is 1.7 eV in r²SCAN+rVV10.", "No lower state came from starting with parallel spins.", "The band gap is direct, at Γ.", "With spin–orbit coupling any gap is at most 0.05 eV.", "In r²SCAN+rVV10, a gap as narrow as this crystal's is often half the real one, or less."]}, "run_times": {"relaxation_and_ground_state": ["The learned potential PET-MAD, first guess at the structure, which DFT may not use (12 atoms): 13 s on 4 vCPUs (AMD EPYC).", "Our DFT code, r²SCAN+rVV10 single point, 3 runs (12 atoms): from 13 s (144 k-points, light settings) to 20 s (54 k-points, spin-polarised) on 4 vCPUs (AMD EPYC), summing to 47 s.", "Our DFT code, r²SCAN+rVV10 single point, 2 runs (12 atoms, 144 k-points, spin-polarised, light settings): 7 to 12 s each on 16 vCPUs (AMD EPYC).", "Our DFT code, r²SCAN+rVV10 relaxation, 2 runs (12 atoms): 13 s (300 k-points, 2 steps) and 17 s (144 k-points, 7 steps) on 16 vCPUs (AMD EPYC).", "Our DFT code, r²SCAN+rVV10 single point with band energies, 2 runs (12 atoms, 160 k-points): 11 s (bands at 17 k-points) and 15 s (bands at 109 k-points) on 16 vCPUs (AMD EPYC).", "Our DFT code, r²SCAN+rVV10 single point with band energies, 2 runs (12 atoms, 160 k-points): 15 s (bands at 1 k-point) and 16 s (bands at 4 k-points) on 4 vCPUs (AMD EPYC).", "Our DFT code, r²SCAN+rVV10+SOC single point with band energies (12 atoms, 128 k-points, bands at 7 k-points): 19 s on 16 vCPUs (AMD EPYC).", "Our DFT code, r²SCAN+rVV10+SOC single point with density of states (12 atoms, 63 k-points, 504-point k-mesh for the density of states): 1.7 min on 16 vCPUs (AMD EPYC).", "Together these used 58 vCPU-minutes."]}}